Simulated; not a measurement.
{"formula": "LaHg2", "space_group": "P6/mmm", "property": "Bader charges", "method": {"name": "r²SCAN, with Bader's analysis of the density", "program": "our DFT code", "known_error": "In our tests on over 100 crystals, our DFT code's and VASP's mean charges of an element differed by 0.01 e in the median, and by about 0.3 e at most, in perchlorates, where our DFT code's match a calculation with all the electrons."}, "notes": ["A Bader charge is not an oxidation state: in a salt it's usually smaller, and in an alloy it also counts how the atoms share the space.", "Our own script averages the atoms' charges, and gives any maximum of the density on a bond between two like atoms of a non-metal or metalloid to those atoms.", "Electrons between the atoms, as in an electride, count as an atom's unless the density has a maximum there.", "The values leave out spin–orbit coupling.", "The remaining notes are on the crystal's structure and ground state.", "A measured crystal that otherwise matches it is reported with a distortion to a lower symmetry, which the calculated one lacks."], "caution": "The crystal's structure or ground state is in some doubt; see the notes after the results.", "values": {"mean_charges_e": {"La": 1.46, "Hg": -0.73}, "mean_basin_volumes_Å3": {"La": 23.7, "Hg": 27.9}}, "structure": {"cell": {"a": 5.021, "c": 3.645}, "sites": [["La", "1a", 0, 0, 0], ["Hg", "2d", "1/3", "2/3", 0.5]], "relaxed_in": "r²SCAN", "starting_structure": "a measured one from the Crystallography Open Database"}, "ground_state": {"method": "r²SCAN", "program": "our DFT code", "energy_above_hull_meV_per_atom": 0, "magnetic_order": "ferromagnetic"}, "notes_on_the_results": {"notes": ["The remaining notes are on the crystal's structure and ground state.", "The crystal's relaxation began in space group P-3m1 with 3 atoms in the primitive cell, and ended within 0.03 Å of the higher symmetry of space group P6/mmm.", "DFT often gives a metal weak moments that the real one lacks, so this one's may not be real."]}, "run_times": {"this_property": ["Our DFT code, r²SCAN single point with Bader charges (3 atoms, 3,087 k-points, spin-polarised): 52 s on 4 vCPUs (AMD EPYC)."]}}